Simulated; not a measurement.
{"formula": "K2TlNp2O7", "space_group": "P-1", "property": "magnetic ordering temperature, exchange couplings and magnons", "method": {"name": "r²SCAN+U (U = 1 eV on Np) fit to collinear orders' energies, with a classical Monte Carlo", "program": "The DFT code and UppASD 6.0.2", "known_error": "Our tests had too few crystals with such spins to give its error."}, "notes": ["The couplings are from the energies of collinear orders, with the relaxed crystal held. 25 runs were made, in cells of up to 48 atoms. The k-meshes have 12 to 24 points.", "The Curie–Weiss temperature is much rougher than an ordering temperature, and can have the wrong sign where couplings compete.", "With a U the couplings and magnons may still be too strong. Classical spins order too low, which can hide that in the temperature.", "An element's sites are numbered as they come in the structure.", "The remaining notes are on the crystal's structure and ground state.", "The ground state's moments on neptunium are the spins alone, without the orbital moments that spin–orbit coupling brings. The real moments on neptunium, and their order, may be quite different, or they may vanish.", "With spin–orbit coupling a gap in r²SCAN+U is usually too narrow, so it needn't be nearer the real one than the gap without.", "r²SCAN+U can choose the wrong magnetic order, or give one to a crystal that really has none.", "With a U, an order of the f orbitals can distort a crystal far more than it really does."], "caution": "Some of these results are doubtful; see the notes after them.", "values": {"neel_temperature_K": null}, "structure": {"cell": {"a": 6.12, "b": 6.125, "c": 11.312, "alpha": 89.83, "beta": 74.47, "gamma": 89.98}, "sites": [["K", "2i", 0.0602, 0.2492, 0.3796], ["K", "2i", 0.4389, 0.2498, 0.6209], ["Tl", "2i", 0.2507, 0.2507, 0.0001], ["Np", "2i", 0.1519, 0.7506, 0.1949], ["Np", "2i", 0.3503, 0.7494, 0.8007], ["O", "2i", 0.0629, 0.7524, 0.3699], ["O", "2i", 0.1103, 0.9884, 0.8013], ["O", "2i", 0.1109, 0.5113, 0.8023], ["O", "2i", 0.2459, 0.7491, 0.0095], ["O", "2i", 0.411, 0.4901, 0.1965], ["O", "2i", 0.412, 0.0126, 0.1975], ["O", "2i", 0.4412, 0.7483, 0.6214]], "relaxed_in": "r²SCAN+U (U = 1 eV on Np)", "starting_structure": "a calculated one from the Alexandria database"}, "ground_state": {"method": "r²SCAN+U", "program": "dft", "energy_above_hull_meV_per_atom": 45, "magnetic_order": "antiferromagnetic"}, "notes_on_the_results": {"notes": ["Because of the f moments of Np, none of the figures below is given as a value.", "They are fitted to E = −Σ J e·e over pairs of unit vectors, so a positive J favours parallel spins. There are 8 couplings, out to 7.2 Å, which take in those of longer bonds. Of the couplings, 3 are too small to tell from none, and taken as none. The fit has no separate term for 11 bonds within that reach, the shortest at 6.07 Å, so their couplings are either missing or taken in by others. The fit misses the energies by 0.16 meV per spin, where those energies span 12 meV per spin. So large a misfit could hide weak couplings that matter, so the results are rough. The spins are Np2 1.0 and Np1 2.0 μB, by the orders' net moments. Spin–orbit coupling is left out, and the functional describes the f moments of Np badly, so what follows may be far from the truth.", "The chief couplings in meV, each with the first atom's number of such neighbours and how their spins lie: Np2–Np1 −9.7 (1 at 4.30 Å, opposed), +1.2 (1 at 4.33 Å, parallel), +0.49 (2 at 4.33 Å, parallel), +0.34 (1 at 4.33 Å, parallel).", "All of one atom's couplings add up to: Np2 +12.1, Np1 +12.1 meV. In such a sum each counts as positive where it favours this order. In the model, parallel spins lie 9.7 meV per spin above this order, with the structure held.", "In the model this order is stable against every small turn, so no spiral, canting or other order lies lower.", "In a classical Monte Carlo (UppASD) it orders at 7.5 K, against 47 K in mean field. In one direction its order has next to no stiffness, since its layers or chains are hardly coupled or since couplings cancel, and a lone layer or chain of such spins never quite orders. So the Monte Carlo's figure is only an estimate: the temperature at which the order spreads across the finite sample that was simulated, or across one of its layers. Whether and where the real crystal orders would depend on its anisotropy and on quantum fluctuations, which are left out. The Curie–Weiss temperature is −22 K for these classical spins.", "Magnons, by UppASD's linear spin-wave theory without anisotropy: their band is 20 meV wide, and long waves travel at 2.5 km/s in the fastest direction. The long waves' speed in the slowest direction couldn't be settled.", "With the same couplings, quantum spins that all had one S would have mean-field and Curie–Weiss temperatures (S + 1)/S times as large as these classical ones. But the model's moments differ in size, and if the real spins do too, no such factor holds.", "The remaining notes are on the crystal's structure and ground state.", "The crystal's structure is within 0.1 Å of space group Cmcm.", "The crystal's relaxation began in space group I4/mmm with 12 atoms in the primitive cell, and didn't keep that symmetry."]}, "run_times": {"this_property": ["r²SCAN+U single point, 25 runs (spin-polarised): from 34 s (24 atoms, 24 k-points) to 21 min (48 atoms, 12 k-points) on 16 vCPUs, summing to 2.0 h.", "UppASD, classical Heisenberg Monte Carlo temperature scan with the model's ground state and spin waves (4 spins and 10 couplings per cell, supercells of some thousands of spins): 52 s on 16 vCPUs (AMD EPYC).", "Together these used 32 vCPU-hours."]}}